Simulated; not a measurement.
{"formula": "CuAl2O4", "space_group": "Fd-3m", "property": "magnetic ground state among collinear orders", "method": {"name": "r²SCAN", "program": "dft", "known_error": "On oxides and halides that come out as metals without a U in our tests, it told rightly whether a magnet has a net moment or is an antiferromagnet in 25 of 44, and gave moments to 32 of 38 that have no magnetic order."}, "notes": ["The moments are spins alone, and a site's is that within a sphere whose radius is about 0.4 of its atom's shortest bond.", "A real form can lie above another if it is made at high pressure or temperature. DFT can also misrank two forms, as r²SCAN puts rutile above anatase, and hcp Co above bcc.", "Without a U, r²SCAN can turn an insulating oxide or halide with moments into a metal.", "r²SCAN can give a metal moments that are too large, or that the real one lacks, and can choose the wrong order."], "caution": "Some of these results are doubtful; see the notes after them.", "values": {"magnetic_order": "antiferromagnetic", "kind_of_order_is_decided_in_this_method": false, "net_moment_μB_per_formula_unit": 0.0, "site_moments_μB": {"Cu": [0.69, -0.69], "O": [0.13, -0.13, 0.03, -0.03]}, "list_of_orders": [{"order": "the ground state's order (spins opposed in all of the Cu–Cu pairs at 3.41 Å and all at 3.53 Å)", "energy_meV_per_magnetic_atom": -1.5}, {"order": "spins opposed in all of the Cu–Cu pairs at 3.41 Å and 2/3 at 3.53 Å", "energy_meV_per_magnetic_atom": -1.2}, {"order": "spins opposed in all of the Cu–Cu pairs at 3.41 Å and none at 3.53 Å", "energy_meV_per_magnetic_atom": -0.4}, {"order": "parallel spins", "energy_meV_per_magnetic_atom": 0}]}, "structure": {"origin_choice": 2, "cell": {"a": 8.081}, "sites": [["Cu", "8a", 0.125, 0.125, 0.125], ["Al", "16d", 0.5, 0.5, 0.5], ["O", "32e", 0.2643, 0.2643, 0.2643]], "relaxed_in": "r²SCAN", "starting_structure": "a calculated one from the Materials Project"}, "ground_state": {"method": "r²SCAN", "program": "dft", "energy_above_hull_meV_per_atom": 74}, "notes_on_the_results": {"notes": ["By their coarse meshes of k-points, the list's energies can be several meV off.", "Another structure of this formula, one from the Materials Project in space group Cm, lies 8 meV per atom below the crystal.", "The magnetic order is undecided, since the lowest states are too close to rank with confidence. One of them has a net moment of 1.0 μB per formula unit, and the values are for another. Spins are opposed in all of the Cu–Cu pairs at 3.50 Å. The spins form alternating (100) layers, 2.0 Å apart.", "This is the lowest state found from 21 collinear starts. The list's distances and energies, per Cu, are from rougher runs with fewer k-points, on one structure close to the final one. With the two compared states relaxed and with the full k-points, this state lies 1.6 meV per Cu below parallel spins. The list leaves out further states, from +2.6 up.", "The starting structure's symmetry leaves electrons in a partly filled degenerate level, so strains that split it were tried too, and led to this state. Parallel spins weren't found with the same distortion, so the small difference between the two may hold more than a coupling of the spins.", "A distortion to a lower symmetry strains the crystal by up to 1.9% and shifts atoms by up to 0.05 Å, which is averaged out in the structure that is given. Before that averaging, Cu has 4 O (1 at 1.87 and 3 at 1.98 Å)."]}}